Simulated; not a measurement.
{"formula": "CrCl2F4", "space_group": "C2/m", "property": "optical response and colour of a metal", "method": {"name": "r²SCAN+rVV10", "program": "dft", "known_error": "In our tests on 21 metals, its reflectance near 633 nm missed the measured one by 4 percentage points in the median, but by 19 to 28 in copper, TiN and AuAl₂, and in an earlier test by 38 in VN."}, "notes": ["The spectrum is that of independent particles, without local fields or spin–orbit coupling. The free electrons' damping isn't calculated, but taken as 0.1 eV. The transitions between bands are smeared by 0.1 eV, and their lifetimes, which would smooth peaks and dips, are left out.", "A reflectance is a flat surface's at normal incidence, and the colour is that of its mirror reflection in daylight. They and ε are means over polarisations. The film is free-standing and has that mean ε, and the sunlight is AM1.5G. The sphere is far smaller than the wavelength, and a value for a range is a mean over photon energy. The dip is the lowest clear local minimum from 390 to 750 nm, and its place is only rough.", "The lowest plasmon is taken as the first energy at which ε₁ rises through zero with an ε₂ under 2, or under 5 if that zero is sharp. The strongest peak of energy loss can lie far higher.", "The remaining notes are on the crystal's structure and ground state.", "Without a U, r²SCAN+rVV10 can turn an insulating oxide or halide with moments into a metal.", "r²SCAN+rVV10 can give a metal moments that are too large, or that the real one lacks, and can choose the wrong order."], "caution": "The crystal's structure or ground state is in some doubt; see the notes after the results.", "values": {"unscreened_plasma_energy_of_free_electrons_eV": 2.1, "least_unscreened_plasma_energy_over_polarisations_eV": 0.11, "polarisation_of_plasmon_and_onset": "in the direction in which the crystal conducts best", "lowest_plasmon_eV": 2.15, "interband_onset_eV": null, "width_of_clear_window_above_plasmon_eV": 2.69, "reflectance_percent": {"450 nm": 15, "550 nm": 12, "633 nm": 33, "650 nm": 34}, "permittivity_at_633_nm": {"ε1": 2.7, "ε2": 0.07}, "dip_in_reflectance": {"wavelength_nm": 520, "reflectance_percent": 11}, "interband_ε2": {"0.5 eV": 2.0, "0.75 eV": 0.53, "1 eV": 0.22, "1.25 eV": 0.17, "1.5 eV": 0.12, "2 eV": 0.01, "3 eV": 1.6, "5 eV": 0.68}, "colour_CIELAB": {"L*": 49, "a*": 24, "b*": 11, "C*": 27}, "sunlight_absorbed_by_an_opaque_piece_percent": 72, "daylight_through_a_10_nm_film_percent": 96, "width_of_hyperbolic_range_eV": 1.8, "absorption_of_a_small_sphere_in_water_um2_per_um3": {"400 to 700 nm": 5.0, "700 to 1350 nm": 20}, "mean_interband_ε2_from_800_to_2500_nm": 0.43}, "structure": {"cell": {"a": 9.371, "b": 2.983, "c": 8.416, "beta": 115.93}, "sites": [["Cr", "2a", 0, 0, 0], ["Cl", "4i", 0.3859, 0, 0.421], ["F", "4i", 0.0917, 0, 0.2368], ["F", "4i", 0.3702, 0, 0.9978]], "relaxed_in": "r²SCAN+rVV10", "starting_structure": "a calculated one from the Alexandria database"}, "ground_state": {"method": "r²SCAN+rVV10", "program": "dft", "energy_above_hull_meV_per_atom": 52, "magnetic_order": "ferromagnetic", "kind_of_order_is_decided_in_this_method": false}, "notes_on_the_results": {"notes": ["The free electrons' plasma energy is 2.10 eV (3.6 along b, 0.8 at 52° from a and 0.1 at 26° from c). The plasmon is given for light polarised in the direction in which the crystal conducts best. With the transitions between bands, the lowest plasmon lies at 2.15 eV, where that polarisation's ε₁ rises through zero and ε₂, with the free electrons' part, is 0.13.", "Up to 8 eV, the mean ε₂ of the transitions between bands has local peaks of 3.2 at 2.8 eV, 3.4 at 5.8 eV, 4.1 at 6.5 eV and 3.1 at 7.6 eV. For light polarised in the direction in which the crystal conducts best, the ε₂ of the transitions between bands is already over 1 at 0.3 eV, the lowest energy that is looked at, so no onset is given. But it falls under 1 higher up. Counting only energies below 5 eV, it stays there longest from 0.69 eV, and that stretch ends at 4.84 eV. It stays under 1 from the plasmon up to 4.84 eV, which is a clear window of 2.69 eV.", "At 633 nm, by axis, ε is −0.65 + 0.20i along b, 3.0 + 0.01i at 22° from c and 5.6 + 0.01i at 48° from a. Depending on the polarisation, the reflectance runs from 7 to 75%, a contrast of 67 points by the unrounded values.", "Between 0.5 and 5 eV, a small sphere of it in water absorbs with its most prominent peak at 1.45 eV, where its cross-section for each volume is 98 μm² per μm³ and ε is −3.5 + 0.53i for the polarisation that absorbs most. The sphere's plasmon needs ε₁ near −3.5 and a small ε₂.", "From 0.3 eV, the lowest energy that is looked at, to 2.10 eV the crystal is hyperbolic: ε₁ is negative for one polarisation and positive for another, and in both larger in size than ε₂. The loss matters least at 1.04 eV, where ε is −9.4 + 1.2i along b and 4.0 + 0.20i at 48° from a. Its upper end is set by the negative ε₁, and just beyond it ε is −0.13 + 0.14i along b.", "These are the figures of the magnetic order that is given, and can change much with that order. The plasma energy and colour can be far off if the moments are false. Local fields would change ε most for light polarised perpendicular to its chains. Its free electrons move almost only along one direction. Such a metal often opens a gap by a Peierls distortion, which needs a larger cell or less symmetry than the relaxation allows.", "The remaining notes are on the crystal's structure and ground state.", "The crystal's relaxation began in space group P-1 with 7 atoms in the primitive cell, and ended within 0.03 Å of the higher symmetry of space group C2/m.", "The magnetic order is undecided, since the lowest states are too close to rank with confidence."]}, "run_times": {"this_property": ["r²SCAN+rVV10 single point with independent-particle optics (7 atoms, 960 k-points, 68 bands, k·p interpolation between the k-points, spin-polarised): 1.8 min on 16 vCPUs (Intel Xeon)."]}}